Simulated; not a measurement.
{"formula": "Cu4SiP8", "space_group": "I4_1/a", "property": "point defect", "of": {"defect": "N on P's site", "site": ["P", "16f", 0.0886, 0.1356, 0.3715]}, "method": {"name": "r²SCAN supercell at one k-point, searched from several starting structures in PBEsol, corrected for its size, and set against HSE06's band edges", "program": "VASP 6.6.1, with our DFT code for the band edges and the permittivity, and pydefect 0.10.1 for the correction", "known_error": "This sort of defect wasn't checked systematically, but donors' levels deeper than 0.1 eV were 0.4 eV from measured ones on average, and anion vacancies' 0.6 eV; formation energies were 0.5 eV off for Schottky and Frenkel pairs, nearly all in halides, and a like calculation of neutral oxygen vacancies was 0.8 eV off."}, "notes": ["N₂ is taken as no richer than at 1000 K and 1 bar, and all else is at 0 K.", "The remaining notes are on the crystal's structure and ground state.", "The gap in r²SCAN is typically 20 to 30% too narrow, by our tests."], "caution": "Some of these results are doubtful; see the notes after them.", "structure": {"origin_choice": 2, "cell": {"a": 12.182, "c": 5.7}, "sites": [["Cu", "16f", 0.0121, 0.0481, 0.6893], ["Si", "4a", 0, 0.25, 0.125], ["P", "16f", 0.0886, 0.1356, 0.3715], ["P", "16f", 0.1536, 0.4776, 0.1041]], "relaxed_in": "r²SCAN", "starting_structure": "a calculated one from the Materials Project"}, "values": {"host_band_gap_eV": 1.92, "stable_charges": [0], "transition_levels": [], "formation_energy_with_fermi_level_at_valence_band_top_eV": {"0": 2.44, "-2": 6.42}, "formation_energy_with_fermi_level_in_mid_gap_eV": 2.44, "growth_for_these_energies": {"favours_the_defect": "most", "chemical_potentials_from_elements_at_0_K_eV": {"N": -1.9, "P": -0.22}, "in_equilibrium_with": ["the phases into which the crystal would decompose, in its place", "solid Cu₂P from Alexandria", "solid CuP₂ from the Materials Project", "solid CuSi₂P₃ from Alexandria", "solid Si₃N₄ from the Materials Project"]}}, "ground_state": {"method": "r²SCAN", "program": "our DFT code", "energy_above_hull_meV_per_atom": 8, "magnetic_order": "none"}, "notes_on_the_results": {"notes": ["Charges from +2 to −2 were calculated, in a supercell of 78 atoms whose images lie 12.1 Å apart. There, at one mean-value k-point, away from Γ, VASP relaxed 17 defect structures with PBEsol, and then, with r²SCAN, the best at each charge that the defect held. A relaxation stops, often at its first step in the second functional, once it is predicted to gain under 4 meV more in the first or 8 meV in the second, and that gain is counted. One that runs out of steps may have up to 50 meV left. The size correction (after Kumagai and Oba) uses a static permittivity of 15.1 to 15.5 by axis. Of two sites it is on the one that is lowest at a charge of 0, by 0.38 eV in PBEsol. Its other charges were started only there, and on another site its levels may differ.", "Aligned by the mean electrostatic potential, HSE06's valence-band top lies 0.41 eV below r²SCAN's, and its conduction-band bottom 0.08 eV above r²SCAN's, whose gap is 1.43 eV with the supercell's settings. Unless it is said below, a deep level stays put while those edges move, so its depth changes by that edge's shift.", "The defect is neutral at every Fermi level, with no level in the gap. No negative state was found to be stable in the gap (though the crossing (0/−2) lies only 0.06 eV inside the conduction band).", "At a charge of 0, it has 1 P at 1.73 Å, 1 Si at 1.80 Å and 2 Cu at 2.10 to 2.15 Å, where P had 1 P at 2.18 Å, 1 Si at 2.25 Å and 3 Cu at 2.30 to 2.58 Å (of which 1 Cu is now 3.20 Å away), and lies 0.4 Å off the site.", "These energies put the crystal 8 meV per atom above its competing phases of other formulas, which is within the functional's error, so it is taken as level with them, which narrows the chemical potentials' range or fixes them.", "At a charge of −2, where it isn't stable, the last carriers may be the band's own, which only so small a cell holds near the defect. An electron that might trap itself beside it wasn't sought. Only the nearest neighbours are listed, so longer bonds may be left out."]}, "run_times": {"this_property": ["Our DFT code, r²SCAN single point (26 atoms, 24 k-points): 16 s on 4 vCPUs (AMD EPYC).", "Our DFT code, HSE06 single point with band energies (26 atoms, 45 k-points, bands at 4 k-points): 5.0 min on 16 vCPUs (AMD EPYC).", "Our DFT code, r²SCAN single point with band energies (26 atoms, 45 k-points, bands at 4 k-points): 15 s on 4 vCPUs (AMD EPYC).", "Our DFT code, r²SCAN DFPT Γ-point phonons, permittivity and Born charges with their ground state (26 atoms, 45 k-points, further k-points of its own for the field's response): 1.7 min on 16 vCPUs (AMD EPYC).", "pydefect, finite-size charge corrections, 14 runs: 2 to 3 s each on 4 vCPUs, summing to 31 s.", "Its runs, timed or not, include those on the perfect crystal, and any on an element, but not those behind its hull of competing phases."]}}